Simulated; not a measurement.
{"formula": "K3Cu2MgF9", "space_group": "Pmmm", "property": "Bader charges", "method": {"name": "r²SCAN+U (U = 3 eV on Cu), with Bader's analysis of the density", "program": "our DFT code", "known_error": "In our tests on over 100 crystals, our DFT code's and VASP's mean charges of an element differed by 0.01 e in the median, and by about 0.3 e at most, in perchlorates, where our DFT code's match a calculation with all the electrons."}, "notes": ["Sites are numbered by element in the order of the structure's list, and are given only where an element's atoms differ by 0.05 e or more.", "A Bader charge is not an oxidation state: in a salt it's usually smaller, and in an alloy it also counts how the atoms share the space.", "Our own script averages the atoms' charges, and gives any maximum of the density on a bond between two like atoms of a non-metal or metalloid to those atoms.", "The remaining notes are on the crystal's structure and ground state.", "In our tests on five chlorides and bromides, the gap in r²SCAN with a U was up to 1.5 eV too narrow. We have tested no fluoride, whose gap may be several eV too narrow.", "r²SCAN+U can choose the wrong magnetic order, or give one to a crystal that really has none.", "With a U, an order of the d orbitals can distort a crystal far more than it really does."], "caution": "The crystal's structure or ground state is in some doubt; see the notes after the results.", "structure": {"cell": {"a": 3.871, "b": 4.044, "c": 12.368}, "sites": [["K", "1a", 0, 0, 0], ["K", "2q", 0, 0, 0.3364], ["Cu", "2t", 0.5, 0.5, 0.1693], ["Mg", "1h", 0.5, 0.5, 0.5], ["F", "1d", 0.5, 0, 0.5], ["F", "1f", 0.5, 0.5, 0], ["F", "1g", 0, 0.5, 0.5], ["F", "2r", 0, 0.5, 0.169], ["F", "2s", 0.5, 0, 0.1688], ["F", "2t", 0.5, 0.5, 0.3389]], "relaxed_in": "r²SCAN+U (U = 3 eV on Cu)", "starting_structure": "a calculated one from the Materials Project"}, "values": {"mean_charges_e": {"K": 0.89, "Cu": 1.46, "Mg": 1.79, "F": -0.82}, "charges_of_unlike_sites_e": {"F1": -0.89, "F2": -0.81, "F3": -0.89, "F4": -0.76, "F5": -0.79, "F6": -0.85}, "mean_basin_volumes_Å3": {"K": 17.2, "Cu": 8.5, "Mg": 4.4, "F": 13.4}}, "ground_state": {"method": "r²SCAN+U", "program": "our DFT code", "energy_above_hull_meV_per_atom": 24, "magnetic_order": "antiferromagnetic", "kind_of_order_is_decided_in_this_method": false}, "notes_on_the_results": {"notes": ["The remaining notes are on the crystal's structure and ground state.", "The crystal's relaxation began in space group P4/mmm with 15 atoms in the primitive cell, and didn't keep that symmetry.", "The magnetic order is in doubt, since the runs that ranked the orders may have filled the orbitals differently."]}, "run_times": {"this_property": ["Our DFT code, r²SCAN+U single point with Bader charges (30 atoms, 128 k-points, spin-polarised): 35 s on 16 vCPUs (AMD EPYC)."]}}